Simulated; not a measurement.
{"formula": "YAgZnF6", "space_group": "P-31c", "property": "Seebeck coefficient against doping and temperature", "of": {"carriers": "holes"}, "method": {"name": "Boltzmann equation at a constant relaxation time, on r²SCAN's bands with spin–orbit coupling", "program": "The DFT code and BoltzTraP2 26.3.1", "known_error": "In our only tests with gaps over 1 eV in r²SCAN, on three oxides and TiCoSb, whose gaps reach 2.2 eV, it fell short of all 14 measured coefficients, typically by a third. Our checks add no k-points between the lines that a note describes, so a value can occasionally be off by several times what they show, above all where many bands cross near an edge, as in a supercell."}, "notes": ["Each mass is that of one parabolic band with as many holes and the same conductivity or Seebeck coefficient.", "The values without an axis are for grains of all orientations side by side.", "While one sign of carrier conducts, the coefficient depends on how the relaxation time changes with energy, and not on its length. The second set of values has scattering in proportion to the density of states, which in doped crystals missed measurements by more, nearly always falling short, and sometimes had the wrong sign.", "Doping only moves the Fermi level in the static crystal's bands, which is crude at 10²¹ per cm³. Phonon drag and polarons are left out, and whether the crystal can be so doped or so heated isn't calculated.", "The remaining notes are on the crystal's structure and ground state.", "r²SCAN puts Cu's and Ag's filled d levels too high, so such a compound's gap is typically 1 to 2 eV too narrow, and can close."], "caution": "Some of these results are doubtful; see the notes after them.", "values": {"net_doping_per_cm3": [1e+18, 1e+19, 1e+20, 1e+21], "seebeck_coefficient_microvolt_per_K": {"300 K": [816, 618, 419, 219], "600 K": [856, 657, 459, 259], "900 K": [871, 672, 474, 273]}, "seebeck_coefficient_with_scattering_by_density_of_states_microvolt_per_K": {"300 K": [798, 600, 402, 206], "600 K": [850, 652, 454, 254], "900 K": [869, 670, 472, 272]}, "seebeck_coefficient_by_axis_microvolt_per_K": {"a": {"300 K": [814, 616, 417, 217], "600 K": [853, 654, 456, 256], "900 K": [868, 670, 471, 271]}, "c": {"300 K": [820, 621, 422, 223], "600 K": [null, null, null, null], "900 K": [null, null, null, null]}}, "conductivity_over_relaxation_time_1e18_per_ohm_m_s": {"300 K": [0.0019, 0.019, 0.19, 1.8], "600 K": [0.0011, 0.011, 0.1, 1.0], "900 K": [0.00072, 0.0071, 0.071, 0.68]}, "conductivity_over_relaxation_time_by_axis_1e18_per_ohm_m_s": {"a": {"300 K": [0.0018, 0.018, 0.18, 1.6], "600 K": [0.00095, 0.0095, 0.094, 0.9], "900 K": [0.00064, 0.0064, 0.063, 0.61]}, "c": {"300 K": [0.0022, 0.022, 0.22, 2.1], "600 K": [null, null, null, null], "900 K": [null, null, null, null]}}, "fermi_level_below_the_valence_band_top_eV": {"300 K": [-0.2, -0.14, -0.08, -0.02], "600 K": [-0.45, -0.33, -0.21, -0.09], "900 K": [-0.71, -0.53, -0.35, -0.17]}, "conductivity_mass_in_electron_masses": {"300 K": [15, 15, 15, 16], "600 K": [27, 27, 27, 28], "900 K": [39, 39, 40, 41]}, "seebeck_mass_in_electron_masses": {"300 K": [12, 12, 12, 11], "600 K": [8.3, 8.3, 8.2, 7.9], "900 K": [6.2, 6.2, 6.2, 5.9]}, "highest_power_factor_over_relaxation_time_1e10_W_per_m_K2_s": {"300 K": 8.5, "600 K": 6.7, "900 K": 5.1}, "doping_at_that_power_factor_per_cm3": {"300 K": 1e+21, "600 K": 1e+21, "900 K": 1e+21}, "seebeck_coefficient_at_that_power_factor_microvolt_per_K": {"300 K": 219, "600 K": 259, "900 K": 273}, "gap_of_these_bands_eV": 2.94}, "structure": {"cell": {"a": 5.696, "c": 9.61}, "sites": [["Ag", "2b", 0, 0, 0], ["Y", "2c", "1/3", "2/3", 0.25], ["Zn", "2d", "2/3", "1/3", 0.25], ["F", "12i", 0.0195, 0.3768, 0.637]], "relaxed_in": "r²SCAN", "starting_structure": "a calculated one from the Alexandria database"}, "ground_state": {"method": "r²SCAN", "program": "dft", "energy_above_hull_meV_per_atom": 118, "magnetic_order": "none"}, "notes_on_the_results": {"notes": ["The holes are so heavy that they may hop rather than move in bands, which the calculation assumes.", "The bands have a gap of 2.94 eV, against a gap of 3.03 eV without spin–orbit coupling.", "Within 0.3 eV of their top, the valence bands have maxima at Γ (one valley), at Γ (one valley, 0.02 eV lower), at a point near k = (0.33, 0.33, 0.33) (2 valleys, 0.05 eV lower), at a point near k = (0.26, 0, 0.5) (one valley, 0.05 eV lower) and further off at other points. Here k is in the reciprocal axes of the conventional cell. Valleys with a barrier of under 15 meV between them count as one. Where two bands cross, the interpolation can make the crossing look like a valley.", "The sums count the calculated bands' states within 1.2 eV of the band edges, with BoltzTraP2's limit on the Fermi function's argument (fd._FD_XMAX) set to 60. For the second set, our script finds the mean squared velocity at each energy in bins of 0.005 meV, on up to eight randomly shifted k-meshes.", "BoltzTraP2 interpolated the bands from 150 k-points that symmetry leaves distinct, and misses further points near the edges by about 1 meV. The crystal's lattice planes lie up to 9.6 Å apart, so each k-point near a band edge was put on a line of 16 across the zone, at right angles to those planes. As a check, the sums were repeated with lines of half as many, and with a Fourier series that is smoother from one line to the next, each time with other random shifts. That changes the given tables of Seebeck coefficients and conductivities by 5% or less, with a coefficient's size taken as at least 86 μV/K and at most 500. Any that it changes by over 5%, or doesn't give, is null, as is an axis's coefficient wherever its conductivity is. So is any mass or power factor that rests on one, or itself changes by over 10%, or whose best doping isn't settled.", "The highest power factor is sought among the dopings of 10¹⁷ to 10²¹ per cm³ that give the coefficient the carriers' own sign, and leave the Fermi level within 0.5 eV of the gap. At 300, 600 and 900 K it is still rising at one of those limits."]}, "run_times": {"this_property": ["r²SCAN+SOC single point with band energies, 2 runs (18 atoms, 48 k-points): 10 s (bands at 28 k-points) and 18 s (bands at 48 k-points) on 16 vCPUs.", "r²SCAN+SOC single point with band energies (18 atoms, 48 k-points, bands at 112 k-points): 33 s on 16 vCPUs (Intel Xeon).", "BoltzTraP2, band interpolation and Boltzmann transport, 3 runs (18 atoms, 12 bands): from 11 s (150 irreducible k-points) to 16 s (78 irreducible k-points) on 4 vCPUs (AMD EPYC), summing to 38 s.", "BoltzTraP2, band interpolation and search for valleys (18 atoms, 12 bands, 44 irreducible k-points): 4 s on 4 vCPUs (Intel Xeon).", "Together these used 19 vCPU-minutes."]}}